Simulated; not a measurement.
{"material": "amorphous Ba₀.₆Si₀.₄O₁.₄ on GaAs", "family": "amorphous insulators on silicon, germanium and other cubic channels", "design": {"channel": "GaAs", "host": "Ba", "guest": "Si", "share": 0.4, "nitrogen": 0}, "what": "one periodic stack of amorphous Ba₀.₆Si₀.₄O₁.₄ and GaAs(001), with two interfaces", "formula": "Ba32Ga48As40O86Si21", "method": "A stack is periodic, with two abrupt interfaces on GaAs(001), and has no native oxide, interlayer, hydrogen or fixed charge. Both of the channel's faces end in Ga. The insulator has just enough extra anions to take the electrons of the faces' cut bonds. The insulator was melted and quenched between the faces by the learned potential PET-MAD, with every mass set to 25 u, under restraints that keep the channel whole, its back bonds free of anions, the anions apart and the film unpolarised. Then r²SCAN relaxed it for up to about eight steps at one k-point, with the channel's inner planes held, and lined up the two sides by the potentials at their atoms. The insulator's edges are medians over 6 cells of the glass alone, which PET-MAD quenched and r²SCAN relaxed. They are from PBE0 with 1/ε∞ of exact exchange, in one snapshot of PET-MAD's zero-point and 300 K vibrations. The channel's edges are HSE06's at r²SCAN's lattice, with the valence edge raised as spin–orbit coupling raises r²SCAN's. The code is our DFT code, but for the channel's lattice and spin–orbit shift and the glass's ε∞, which are VASP's.", "check_against_measurements": {"summary": "This method failed its check, against internal photoemission from one group on 12 channels and photoemission from seven groups on silicon. Between channels, a change in the insulator's conduction edge over the channel's valence edge was 0.68 eV off (root mean square), where 0.5 was allowed and predicting no change gives 0.70. A change of insulator was 0.69 eV off for electrons, against 0.64, and 0.87 for holes, against 0.92. Without silica, both were about twice as far off as predicting no change. Against internal photoemission, the conduction edges of insulators other than silica lay 0.5 eV too low on silicon, on average, and 0.5 eV too high on germanium. Barriers for holes were 0.7 eV too high on average, and Al₂O₃'s and HfO₂'s on silicon 0.9 to 2.3 eV too high. Nine of the alloy channels weren't compared, SiGe among them. The channel's gap, which the barrier for electrons subtracts, is unchecked, as are the density, the permittivity and the bonds.", "properties": {}}, "caveats": ["The potential feels no long-range field, and it sets where the ions near the interface end up, and so the interface's dipole. Melting eight pairs again in r²SCAN moved their mean barriers by up to 0.7 eV, and the standard errors leave that out.", "A stack has a gap if r²SCAN gives it over 0.3 eV at its one k-point. The others are averaged in, and the mean is unsound if they are the majority.", "By our own rule, a cell is partly crystallised if its cations' strongest Bragg peak is over half a perfect crystal's. Glassy ones have 0.15 to 0.4 of it, and some lie between.", "The hybrid's gaps of these glasses can miss those of real films by about 2 eV either way. Silica's is 9.9 eV against a measured 8.9 (Afanas'ev and Stesmans, 2000)."], "this_stack": {"electron_barrier_ev": 1.959, "hole_barrier_ev": 3.088, "r2scan_gap_at_one_k_point_ev": 1.497}, "mean_of_all_stacks": {"electron_barrier_ev": 2.53, "hole_barrier_ev": 2.516, "percent_with_a_gap": 90.0}, "partly_crystallised": false, "strongest_bragg_peak_of_the_cations": 0.173, "mean_atom_of_the_channel_faces": {"bonds_to_insulator_anions": 1.875, "bonds_to_insulator_cations": 0.0, "bonds_along_the_face": 0.0, "share_with_under_four_bonds": 0.125}, "largest_force_left_ev_angstrom": 0.232, "quench_ps": 13.8, "structure_from_learned_potential": {"lattice_angstrom": [[11.336, 0.0, 0.0], [0.0, 11.336, 0.0], [0.0, 0.0, 35.755]], "sites_fractional": [["Ga", 0.9937, 0.9908, 0.4017], ["Ga", 0.262, 0.2682, 0.3915], ["Ga", 0.9603, 0.4542, 0.4013], ["Ga", 0.2338, 0.7464, 0.3935], ["Ga", 0.5367, 0.0226, 0.4011], ["Ga", 0.7408, 0.2437, 0.3881], ["Ga", 0.4756, 0.4879, 0.4016], ["Ga", 0.783, 0.7705, 0.3973], ["As", 0.1159, 0.3773, 0.357], ["As", 0.3819, 0.1208, 0.3591], ["As", 0.122, 0.8831, 0.3572], ["As", 0.3718, 0.6246, 0.3587], ["As", 0.6153, 0.3849, 0.3567], ["As", 0.8812, 0.1185, 0.3566], ["As", 0.6314, 0.876, 0.3601], ["As", 0.8787, 0.6182, 0.3587], ["Ga", 1.0, 0.2481, 0.3169], ["Ga", 0.2543, 0.0031, 0.3176], ["Ga", 0.9981, 0.7459, 0.3178], ["Ga", 0.2462, 0.5004, 0.3172], ["Ga", 0.4978, 0.2508, 0.3177], ["Ga", 0.7511, 0.9979, 0.3175], ["Ga", 0.5017, 0.7525, 0.3188], ["Ga", 0.7495, 0.5037, 0.3178], ["As", 0.125, 0.125, 0.2774], ["As", 0.375, 0.375, 0.2774], ["As", 0.125, 0.625, 0.2774], ["As", 0.375, 0.875, 0.2774], ["As", 0.625, 0.125, 0.2774], ["As", 0.875, 0.375, 0.2774], ["As", 0.625, 0.625, 0.2774], ["As", 0.875, 0.875, 0.2774], ["Ga", 0.0, 0.0, 0.2378], ["Ga", 0.25, 0.25, 0.2378], ["Ga", 0.0, 0.5, 0.2378], ["Ga", 0.25, 0.75, 0.2378], ["Ga", 0.5, 0.0, 0.2378], ["Ga", 0.75, 0.25, 0.2378], ["Ga", 0.5, 0.5, 0.2378], ["Ga", 0.75, 0.75, 0.2378], ["As", 0.125, 0.375, 0.1982], ["As", 0.375, 0.125, 0.1982], ["As", 0.125, 0.875, 0.1982], ["As", 0.375, 0.625, 0.1982], ["As", 0.625, 0.375, 0.1982], ["As", 0.875, 0.125, 0.1982], ["As", 0.625, 0.875, 0.1982], ["As", 0.875, 0.625, 0.1982], ["Ga", 0.0, 0.25, 0.1585], ["Ga", 0.25, 0.0, 0.1585], ["Ga", 0.0, 0.75, 0.1585], ["Ga", 0.25, 0.5, 0.1585], ["Ga", 0.5, 0.25, 0.1585], ["Ga", 0.75, 0.0, 0.1585], ["Ga", 0.5, 0.75, 0.1585], ["Ga", 0.75, 0.5, 0.1585], ["As", 0.125, 0.125, 0.1189], ["As", 0.375, 0.375, 0.1189], ["As", 0.125, 0.625, 0.1189], ["As", 0.375, 0.875, 0.1189], ["As", 0.625, 0.125, 0.1189], ["As", 0.875, 0.375, 0.1189], ["As", 0.625, 0.625, 0.1189], ["As", 0.875, 0.875, 0.1189], ["Ga", 0.9966, 0.0023, 0.0786], ["Ga", 0.2502, 0.2506, 0.0784], ["Ga", 0.9975, 0.5037, 0.0792], ["Ga", 0.252, 0.7508, 0.0799], ["Ga", 0.4995, 0.9989, 0.0793], ["Ga", 0.7489, 0.252, 0.0778], ["Ga", 0.5028, 0.4956, 0.0791], ["Ga", 0.7545, 0.7499, 0.078], ["As", 0.1242, 0.3807, 0.0401], ["As", 0.3761, 0.1206, 0.0393], ["As", 0.1324, 0.8849, 0.0431], ["As", 0.3887, 0.6307, 0.0416], ["As", 0.6254, 0.3752, 0.0362], ["As", 0.876, 0.133, 0.034], ["As", 0.6248, 0.8731, 0.0364], ["As", 0.8802, 0.6321, 0.0375], ["Ga", 0.9909, 0.2824, 0.9959], ["Ga", 0.2723, 0.9783, 0.9994], ["Ga", 0.0297, 0.7538, 0.0028], ["Ga", 0.2367, 0.5348, 0.0072], ["Ga", 0.5035, 0.2352, 0.9992], ["Ga", 0.707, 0.0388, 0.0029], ["Ga", 0.4908, 0.7595, 0.9956], ["Ga", 0.7665, 0.494, 0.9987], ["O", 0.0987, 0.8379, 0.6738], ["Si", 0.9661, 0.8224, 0.915], ["O", 0.6247, 0.4757, 0.774], ["O", 0.065, 0.8928, 0.889], ["O", 0.3959, 0.1223, 0.7457], ["Si", 0.5713, 0.1281, 0.9198], ["Si", 0.6551, 0.7511, 0.693], ["O", 0.7698, 0.9207, 0.5802], ["Si", 0.5583, 0.251, 0.6461], ["O", 0.1652, 0.2238, 0.5716], ["O", 0.2556, 0.3739, 0.5212], ["Si", 0.2691, 0.4717, 0.8709], ["Si", 0.1089, 0.9046, 0.8446], ["Ba", 0.281, 0.906, 0.4841], ["O", 0.1132, 0.5605, 0.7405], ["O", 0.843, 0.8943, 0.9087], ["O", 1.0, 0.8296, 0.9585], ["Ba", 0.2275, 0.6374, 0.5732], ["Ba", 0.5317, 0.7746, 0.5841], ["Ba", 0.96, 0.3715, 0.5504], ["O", 0.1309, 0.5328, 0.6333], ["Si", 0.0666, 0.9784, 0.6791], ["Ba", 0.4181, 0.0204, 0.6806], ["O", 0.4235, 0.2438, 0.6625], ["O", 0.0387, 0.8244, 0.8148], ["O", 0.7412, 0.7496, 0.5287], ["O", 0.3904, 0.196, 0.5415], ["O", 0.6587, 0.6182, 0.7137], ["O", 0.3745, 0.8608, 0.9851], ["O", 0.8024, 0.6305, 0.7734], ["O", 0.6061, 0.2562, 0.9049], ["Si", 0.0084, 0.4886, 0.6528], ["O", 0.1426, 0.3955, 0.8739], ["O", 0.0038, 0.2411, 0.486], ["Si", 0.1094, 0.1719, 0.4669], ["O", 0.2755, 0.4734, 0.961], ["O", 0.0068, 0.4811, 0.8175], ["Si", 0.4813, 0.794, 0.7529], ["Si", 0.5967, 0.5892, 0.9335], ["Si", 0.7755, 0.6213, 0.5498], ["Ba", 0.262, 0.7937, 0.9263], ["Si", 0.6685, 0.6036, 0.7603], ["Ba", 0.4796, 0.9432, 0.8501], ["O", 0.6413, 0.1444, 0.4173], ["O", 0.8911, 0.8784, 0.4184], ["O", 0.3613, 0.6943, 0.6173], ["O", 0.0431, 0.2538, 0.9494], ["Ba", 0.972, 0.7373, 0.7299], ["O", 0.8676, 0.6374, 0.5835], ["O", 0.3509, 0.745, 0.7529], ["Ba", 0.4982, 0.4128, 0.5447], ["Ba", 0.8125, 0.6434, 0.8517], ["O", 0.5995, 0.1121, 0.6401], ["O", 0.5038, 0.5473, 0.4476], ["Si", 0.9586, 0.1266, 0.8312], ["O", 0.6449, 0.3099, 0.678], ["O", 0.4046, 0.2795, 0.9615], ["O", 0.1276, 0.325, 0.7523], ["O", 0.8726, 0.3873, 0.9798], ["Ba", 0.9066, 0.4017, 0.7618], ["O", 0.5354, 0.1234, 0.8078], ["O", 0.2133, 0.7341, 0.4423], ["O", 0.0519, 0.4029, 0.6897], ["Ba", 0.2063, 0.2791, 0.6432], ["O", 0.6258, 0.0824, 0.738], ["O", 0.8445, 0.3421, 0.4146], ["Ba", 0.9919, 0.0558, 0.5715], ["Ba", 0.4554, 0.2037, 0.466], ["O", 0.7187, 0.5712, 0.9568], ["O", 0.8339, 0.5425, 0.517], ["O", 0.8417, 0.1901, 0.5527], ["O", 0.7183, 0.8905, 0.8449], ["Ba", 0.2179, 0.1642, 0.9137], ["O", 0.6735, 0.037, 0.9027], ["O", 0.081, 0.0488, 0.835], ["Ba", 0.5587, 0.769, 0.4727], ["O", 0.6083, 0.126, 0.9685], ["O", 0.9036, 0.9178, 0.518], ["O", 0.9264, 0.5925, 0.6706], ["O", 0.6161, 0.5792, 0.889], ["O", 0.9084, 0.4365, 0.882], ["O", 0.3568, 0.3918, 0.899], ["O", 0.7431, 0.6965, 0.4405], ["Ba", 0.9431, 0.7259, 0.4722], ["O", 0.7628, 0.8349, 0.7065], ["O", 0.9916, 0.991, 0.7188], ["Si", 0.2543, 0.236, 0.5361], ["Ba", 0.4751, 0.3477, 0.7293], ["Si", 0.1521, 0.4324, 0.7236], ["Ba", 0.7844, 0.106, 0.6833], ["Ba", 0.7201, 0.4658, 0.4611], ["O", 0.4951, 0.9244, 0.7729], ["O", 0.1936, 0.2447, 0.4383], ["O", 0.4612, 0.9708, 0.4434], ["O", 0.5269, 0.8087, 0.7085], ["O", 0.2047, 0.1382, 0.5019], ["O", 0.5808, 0.7136, 0.775], ["O", 0.186, 0.0623, 0.6816], ["Si", 0.3896, 0.4098, 0.9437], ["Ba", 0.5418, 0.3867, 0.8476], ["O", 0.9584, 0.6903, 0.9006], ["O", 0.9897, 0.2557, 0.8476], ["O", 0.5701, 0.3262, 0.6076], ["O", 0.9358, 0.3983, 0.6263], ["O", 0.9783, 0.0215, 0.6451], ["Si", 0.7724, 0.9691, 0.8776], ["Ba", 0.0432, 0.5125, 0.9365], ["O", 0.2073, 0.004, 0.9554], ["O", 0.281, 0.4364, 0.7045], ["O", 0.447, 0.0741, 0.9087], ["O", 0.6478, 0.5753, 0.5653], ["Ba", 0.1548, 0.1059, 0.7577], ["Ba", 0.8332, 0.2583, 0.9177], ["Ba", 0.2711, 0.668, 0.68], ["O", 0.8598, 0.073, 0.8605], ["O", 0.9146, 0.1355, 0.7891], ["Ba", 0.2094, 0.6508, 0.8047], ["O", 0.621, 0.2933, 0.5006], ["O", 0.5297, 0.7105, 0.9478], ["O", 0.0111, 0.5243, 0.4432], ["Ba", 0.6342, 0.1333, 0.5652], ["O", 0.0665, 0.0478, 0.446], ["O", 0.5094, 0.4821, 0.9485], ["Ba", 0.2285, 0.492, 0.4586], ["Ba", 0.7242, 0.4967, 0.6364], ["Si", 0.0114, 0.3985, 0.8534], ["O", 0.3321, 0.4641, 0.831], ["Si", 0.5138, 0.0731, 0.7664], ["Ba", 0.807, 0.1289, 0.4794], ["O", 0.2388, 0.6016, 0.8847], ["Ba", 0.8825, 0.7952, 0.6325], ["Si", 0.7742, 0.8922, 0.5357], ["O", 0.3712, 0.368, 0.4139], ["O", 0.1422, 0.6493, 0.986], ["Ba", 0.78, 0.9485, 0.7755], ["O", 0.3719, 0.7589, 0.528], ["O", 0.6543, 0.7315, 0.6488], ["O", 0.2502, 0.8865, 0.846], ["O", 0.6688, 0.9602, 0.5136]]}, "structure_after_r2scan": {"lattice_angstrom": [[11.336, 0.0, 0.0], [0.0, 11.336, 0.0], [0.0, 0.0, 35.755]], "sites_fractional": [["Ga", 0.9861, 0.9822, 0.3994], ["Ga", 0.2604, 0.262, 0.39], ["Ga", 0.9605, 0.4491, 0.4009], ["Ga", 0.2339, 0.7438, 0.3944], ["Ga", 0.5378, 0.0173, 0.3997], ["Ga", 0.7387, 0.2414, 0.3868], ["Ga", 0.4697, 0.4853, 0.4001], ["Ga", 0.7809, 0.7617, 0.3957], ["As", 0.1146, 0.3727, 0.3564], ["As", 0.383, 0.1175, 0.3582], ["As", 0.1226, 0.8794, 0.357], ["As", 0.3695, 0.6242, 0.3579], ["As", 0.6135, 0.384, 0.3562], ["As", 0.8785, 0.1159, 0.3556], ["As", 0.6309, 0.871, 0.359], ["As", 0.8807, 0.6137, 0.3578], ["Ga", 0.998, 0.2457, 0.3163], ["Ga", 0.2535, 0.0014, 0.3175], ["Ga", 0.9985, 0.7448, 0.3177], ["Ga", 0.2442, 0.4985, 0.3172], ["Ga", 0.497, 0.2496, 0.3174], ["Ga", 0.749, 0.9958, 0.3169], ["Ga", 0.5002, 0.7511, 0.3183], ["Ga", 0.7487, 0.5021, 0.3175], ["As", 0.125, 0.125, 0.2774], ["As", 0.375, 0.375, 0.2774], ["As", 0.125, 0.625, 0.2774], ["As", 0.375, 0.875, 0.2774], ["As", 0.625, 0.125, 0.2774], ["As", 0.875, 0.375, 0.2774], ["As", 0.625, 0.625, 0.2774], ["As", 0.875, 0.875, 0.2774], ["Ga", 0.0, 0.0, 0.2378], ["Ga", 0.25, 0.25, 0.2378], ["Ga", 0.0, 0.5, 0.2378], ["Ga", 0.25, 0.75, 0.2378], ["Ga", 0.5, 0.0, 0.2378], ["Ga", 0.75, 0.25, 0.2378], ["Ga", 0.5, 0.5, 0.2378], ["Ga", 0.75, 0.75, 0.2378], ["As", 0.125, 0.375, 0.1982], ["As", 0.375, 0.125, 0.1982], ["As", 0.125, 0.875, 0.1982], ["As", 0.375, 0.625, 0.1982], ["As", 0.625, 0.375, 0.1982], ["As", 0.875, 0.125, 0.1982], ["As", 0.625, 0.875, 0.1982], ["As", 0.875, 0.625, 0.1982], ["Ga", 0.0, 0.25, 0.1585], ["Ga", 0.25, 0.0, 0.1585], ["Ga", 0.0, 0.75, 0.1585], ["Ga", 0.25, 0.5, 0.1585], ["Ga", 0.5, 0.25, 0.1585], ["Ga", 0.75, 0.0, 0.1585], ["Ga", 0.5, 0.75, 0.1585], ["Ga", 0.75, 0.5, 0.1585], ["As", 0.125, 0.125, 0.1189], ["As", 0.375, 0.375, 0.1189], ["As", 0.125, 0.625, 0.1189], ["As", 0.375, 0.875, 0.1189], ["As", 0.625, 0.125, 0.1189], ["As", 0.875, 0.375, 0.1189], ["As", 0.625, 0.625, 0.1189], ["As", 0.875, 0.875, 0.1189], ["Ga", 0.9973, 0.0016, 0.0789], ["Ga", 0.251, 0.25, 0.0785], ["Ga", 0.9984, 0.5026, 0.0792], ["Ga", 0.2508, 0.7518, 0.0804], ["Ga", 0.4997, 0.9986, 0.0792], ["Ga", 0.7479, 0.2524, 0.0778], ["Ga", 0.5029, 0.4952, 0.0792], ["Ga", 0.7543, 0.7493, 0.0784], ["As", 0.1283, 0.3829, 0.0397], ["As", 0.3725, 0.1169, 0.0392], ["As", 0.1299, 0.8819, 0.0428], ["As", 0.3889, 0.6333, 0.0424], ["As", 0.6241, 0.3748, 0.036], ["As", 0.8773, 0.132, 0.0351], ["As", 0.6254, 0.8722, 0.0368], ["As", 0.8792, 0.6297, 0.0381], ["Ga", 0.9943, 0.2782, 0.9973], ["Ga", 0.272, 0.9697, 0.9991], ["Ga", 0.0203, 0.7551, 0.0022], ["Ga", 0.2364, 0.5433, 0.0071], ["Ga", 0.5017, 0.233, 0.0004], ["Ga", 0.7091, 0.0378, 0.0038], ["Ga", 0.4927, 0.7577, 0.9959], ["Ga", 0.7701, 0.4894, 0.9992], ["O", 0.0862, 0.8077, 0.6685], ["Si", 0.9618, 0.8193, 0.9181], ["O", 0.6762, 0.4612, 0.7827], ["O", 0.0597, 0.9009, 0.8952], ["O", 0.3886, 0.0596, 0.7344], ["Si", 0.5805, 0.1198, 0.9219], ["Si", 0.6487, 0.7123, 0.6927], ["O", 0.745, 0.8954, 0.5789], ["Si", 0.5454, 0.2137, 0.642], ["O", 0.167, 0.1948, 0.5695], ["O", 0.2632, 0.3358, 0.5166], ["Si", 0.2667, 0.4557, 0.8697], ["Si", 0.0991, 0.8986, 0.8501], ["Ba", 0.286, 0.8971, 0.4866], ["O", 0.1138, 0.5386, 0.7401], ["O", 0.8357, 0.8569, 0.8987], ["O", 0.9617, 0.8416, 0.9625], ["Ba", 0.2066, 0.7011, 0.585], ["Ba", 0.5348, 0.7506, 0.5857], ["Ba", 0.9683, 0.3579, 0.5467], ["O", 0.1385, 0.5301, 0.6328], ["Si", 0.0518, 0.9467, 0.6766], ["Ba", 0.3889, 0.9682, 0.6669], ["O", 0.4107, 0.2103, 0.6583], ["O", 0.0192, 0.8172, 0.8234], ["O", 0.732, 0.7258, 0.5276], ["O", 0.3849, 0.148, 0.5364], ["O", 0.6781, 0.5938, 0.719], ["O", 0.3756, 0.8557, 0.9842], ["O", 0.7833, 0.6747, 0.7799], ["O", 0.6126, 0.2448, 0.9038], ["Si", 0.0173, 0.473, 0.6496], ["O", 0.1435, 0.3736, 0.8706], ["O", 0.0034, 0.241, 0.4818], ["Si", 0.1032, 0.1604, 0.464], ["O", 0.2883, 0.4877, 0.9613], ["O", 0.0044, 0.4756, 0.817], ["Si", 0.4704, 0.7607, 0.7532], ["Si", 0.6032, 0.5856, 0.9336], ["Si", 0.7701, 0.5955, 0.5468], ["Ba", 0.2594, 0.7757, 0.9262], ["Si", 0.6746, 0.593, 0.766], ["Ba", 0.4618, 0.9415, 0.8482], ["O", 0.6396, 0.1412, 0.4154], ["O", 0.8855, 0.8702, 0.4168], ["O", 0.355, 0.762, 0.6269], ["O", 0.0498, 0.2481, 0.9511], ["Ba", 0.9545, 0.6994, 0.7241], ["O", 0.858, 0.6078, 0.5817], ["O", 0.3324, 0.7388, 0.7534], ["Ba", 0.4877, 0.3863, 0.5442], ["Ba", 0.8323, 0.6441, 0.8546], ["O", 0.5826, 0.0747, 0.6343], ["O", 0.4977, 0.5429, 0.4465], ["Si", 0.9562, 0.1131, 0.8316], ["O", 0.6337, 0.2682, 0.6743], ["O", 0.4011, 0.2805, 0.9633], ["O", 0.1193, 0.297, 0.7495], ["O", 0.877, 0.383, 0.9807], ["Ba", 0.9039, 0.3482, 0.7672], ["O", 0.486, 0.1016, 0.8006], ["O", 0.2138, 0.7286, 0.4431], ["O", 0.0574, 0.3885, 0.6868], ["Ba", 0.1939, 0.2518, 0.6421], ["O", 0.625, 0.0617, 0.7401], ["O", 0.8414, 0.341, 0.4134], ["Ba", 0.9853, 0.042, 0.5726], ["Ba", 0.4466, 0.1948, 0.463], ["O", 0.7239, 0.5664, 0.9571], ["O", 0.8357, 0.5249, 0.5135], ["O", 0.8401, 0.1747, 0.5491], ["O", 0.6922, 0.9156, 0.8448], ["Ba", 0.2239, 0.1536, 0.9156], ["O", 0.6965, 0.032, 0.9126], ["O", 0.0817, 0.0429, 0.8381], ["Ba", 0.5625, 0.7631, 0.4696], ["O", 0.6077, 0.128, 0.9709], ["O", 0.9182, 0.8727, 0.5274], ["O", 0.9216, 0.567, 0.6658], ["O", 0.6265, 0.5844, 0.8891], ["O", 0.9147, 0.4285, 0.8829], ["O", 0.3511, 0.3818, 0.9001], ["O", 0.7404, 0.6853, 0.4386], ["Ba", 0.9447, 0.7136, 0.4705], ["O", 0.7476, 0.8132, 0.6998], ["O", 0.9859, 0.9518, 0.7179], ["Si", 0.2523, 0.2011, 0.533], ["Ba", 0.4681, 0.2924, 0.7257], ["Si", 0.1499, 0.4099, 0.7231], ["Ba", 0.76, 0.0577, 0.6809], ["Ba", 0.7088, 0.4559, 0.46], ["O", 0.5091, 0.8874, 0.7721], ["O", 0.1969, 0.2258, 0.4364], ["O", 0.4639, 0.9631, 0.442], ["O", 0.5171, 0.7597, 0.7087], ["O", 0.189, 0.1121, 0.4995], ["O", 0.5466, 0.6598, 0.7755], ["O", 0.1674, 0.0351, 0.6776], ["Si", 0.3921, 0.4086, 0.9436], ["Ba", 0.5507, 0.4004, 0.8501], ["O", 0.9855, 0.6858, 0.907], ["O", 0.9753, 0.2526, 0.8409], ["O", 0.5619, 0.2927, 0.6043], ["O", 0.9584, 0.3766, 0.6216], ["O", 0.9577, 0.9902, 0.6442], ["Si", 0.7675, 0.9657, 0.8787], ["Ba", 0.0529, 0.4974, 0.9372], ["O", 0.204, 0.9895, 0.9551], ["O", 0.2828, 0.4101, 0.7063], ["O", 0.4592, 0.0611, 0.9102], ["O", 0.6434, 0.5437, 0.561], ["Ba", 0.1535, 0.0724, 0.7536], ["Ba", 0.8367, 0.2514, 0.9197], ["Ba", 0.276, 0.6455, 0.6848], ["O", 0.863, 0.067, 0.864], ["O", 0.9122, 0.1073, 0.7895], ["Ba", 0.1947, 0.6397, 0.8061], ["O", 0.6138, 0.2771, 0.4983], ["O", 0.53, 0.7007, 0.9492], ["O", 0.0189, 0.5184, 0.4417], ["Ba", 0.6268, 0.1055, 0.5604], ["O", 0.0495, 0.0414, 0.4437], ["O", 0.5189, 0.4705, 0.9437], ["Ba", 0.2299, 0.4817, 0.4602], ["Ba", 0.7311, 0.4532, 0.6318], ["Si", 0.0106, 0.3895, 0.8522], ["O", 0.3351, 0.4542, 0.8308], ["Si", 0.5014, 0.0341, 0.7614], ["Ba", 0.8034, 0.128, 0.4771], ["O", 0.229, 0.5842, 0.8831], ["Ba", 0.8669, 0.7681, 0.6297], ["Si", 0.7773, 0.8646, 0.5356], ["O", 0.3661, 0.3651, 0.4123], ["O", 0.1366, 0.6535, 0.9848], ["Ba", 0.7775, 0.9177, 0.776], ["O", 0.3583, 0.7537, 0.5347], ["O", 0.6429, 0.6739, 0.6496], ["O", 0.2382, 0.8686, 0.8499], ["O", 0.6949, 0.9409, 0.5074]]}, "definitions": "The barrier for holes is the channel's valence edge less the insulator's, and that for electrons is the insulator's conduction edge less the channel's. By our own rule, the glass's valence edge passes over one filled level for every 20 anions, which in oxides usually puts it 0.2 to 0.7 eV under the highest, and with nitrogen can put it further. Its conduction edge passes over up to as many empty levels that are spread over fewer than ten atoms.", "run_times": ["r²SCAN and HSE06 on the channel's crystal in our DFT code (8 atoms): 46 s on 16 vCPUs (Intel Xeon).", "melt, quench and vibrations of the glass with PET-MAD, 6 runs (101 atoms): 2,441 to 2,555 s each on 4 vCPUs (AMD EPYC).", "r²SCAN relaxation of the glass in our DFT code, 6 runs (101 atoms): 226 to 687 s each on 16 vCPUs (AMD EPYC, Intel Xeon).", "levels of the glass in our DFT code, once with HSE06 and twice with dielectric-dependent PBE0, 6 runs (101 atoms): 217 to 261 s each on 16 vCPUs (AMD EPYC).", "melt and quench of the insulator on the channel with PET-MAD, 10 runs (227 atoms): 557 to 1,457 s each on 16 vCPUs (AMD EPYC, Intel Xeon).", "r²SCAN relaxation of the stack in our DFT code, 10 runs (227 atoms): 306 to 691 s each on 16 vCPUs (Intel Xeon)."]}